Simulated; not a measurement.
{"formula": "FePd6Pt2", "space_group": "P4_2/mnm", "property": "electric field gradients and quadrupole couplings", "method": {"name": "r²SCAN", "program": "our DFT code", "known_error": "These runs use our DFT code's usual PAW data, as the ground state did."}, "notes": ["The gradients are for atoms at rest. Vzz is the tensor's principal value of largest size. A coupling is the size of eQVzz/h, for the isotope's tabulated quadrupole moment Q (Stone, IAEA, INDC(NDS)-0833, 2021). A site's number counts its element's sites in the structure's order.", "Spin–orbit coupling is left out, which can move the gradients at and beside Pt. In our tests it moved some heavy elements' by next to nothing, and Bi's in Bi₂Se₃ by over half.", "We haven't compared a gradient at Pt with measurement, so the known error doesn't cover it.", "The gradients are those of the magnetic state, whose order, uneven filling of the orbitals or slight distortion can give a site a gradient or an asymmetry that the structure's symmetry forbids. Where it makes a site's atoms differ, the largest is given. An NQR line leaves out the hyperfine field of that order, which would split it.", "The remaining notes are on the crystal's structure and ground state.", "r²SCAN can give a metal moments that are too large, or that the real one lacks, and can choose the wrong order."], "caution": "Some of these results are doubtful; see the notes after them.", "structure": {"cell": {"a": 8.276, "c": 3.88}, "sites": [["Fe", "2a", 0, 0, 0], ["Pd", "4f", 0.3341, 0.3341, 0], ["Pd", "8i", 0.0018, 0.6705, 0], ["Pt", "4g", 0.34, 0.66, 0]], "relaxed_in": "r²SCAN", "starting_structure": "a guess, made by putting other elements into another crystal's structure, and relaxing or resizing it with learned potentials"}, "values": {"sites": {"Fe": {"Vzz_1e21_V_per_m2": 1.51, "asymmetry": 0.12}, "Pd1": {"Vzz_1e21_V_per_m2": null}, "Pd2": {"Vzz_1e21_V_per_m2": 0.53, "asymmetry": 0.82, "isotope": "105Pd", "quadrupole_coupling_size_MHz": 8.52, "highest_NQR_line_MHz": 2.32}, "Pt": {"Vzz_1e21_V_per_m2": -1.43, "asymmetry": 0.24, "Vzz_axis": "at right angles to c"}}}, "ground_state": {"method": "r²SCAN", "program": "our DFT code", "energy_above_hull_meV_per_atom": 0, "magnetic_order": "ferromagnetic"}, "notes_on_the_results": {"notes": ["In 10²¹ V/m², Vzz comes out as +0.28 (asymmetry 0.86) at Pd1. That isn't given as a value, since it changes much with the k-points.", "At Pt, a coarser mesh of k-points changes the gradient by 7%.", "By Löwdin's projections in our DFT code, Pt's d orbitals hold 9.03 electrons, and dxy + dx²−y² − (dxz + dyz)/2 − dz² is +0.05, with z along the axis of Vzz. These counts move charge from anions to cations, so they compare only between sites with like neighbours, and to about 0.03 electron. A positive imbalance makes Vzz more positive, but uneven p orbitals, which aren't counted, often outweigh it.", "The gradient at Pd2 and Pt is what is left of large parts that cancel. In our repeats of gradients over 0.3 × 10²¹ V/m² that passed our other checks, our DFT code's and VASP's sizes differed by over a quarter at 3 of 36 sites of Pd.", "At Fe and Pd2, a coarser mesh of k-points may change the gradient by up to a quarter, or by 0.04 × 10²¹ V/m² where it is small.", "Where the asymmetry is near 1, Vzz's sign and axis say little."]}, "run_times": {"this_property": ["Our DFT code, r²SCAN single point with electric field gradients (18 atoms, 704 k-points, spin-polarised): 1.9 min on 16 vCPUs (Intel Xeon).", "Our DFT code, r²SCAN single point with electric field gradients on a coarser k-mesh as a check (18 atoms, 350 k-points, spin-polarised): 3.2 min on 4 vCPUs (Intel Xeon).", "Our DFT code, r²SCAN single point (18 atoms, 350 k-points, spin-polarised): 63 s on 16 vCPUs (AMD EPYC).", "Together these used 60 vCPU-minutes."]}}